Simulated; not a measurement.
{"formula": "Mn2VSe6", "space_group": "C2/m", "property": "magnetocrystalline anisotropy and orbital moments", "method": {"name": "r²SCAN with spin–orbit coupling, in the projected form, by second variation, summed by tetrahedra, without the spins' canting", "program": "dft", "known_error": "On 20 ferromagnetic metals in our tests, given their measured structures and orders, it had the measured easy direction for 16 and the anisotropy constant within a factor of two for 10, but another order can reverse its sign. r²SCAN has no unique form for spins that can tilt. On 60 random magnets with small cells, in the DFT code but with smearing, older PAW data and coarser k-meshes, the spin–orbit part in its multicollinear form, which we trust less, differed from the projected form's by a median of 21%, and had the other sign for 6."}, "notes": ["The anisotropy field is 2K/M, the magnetic hardness is √(K/μ₀M²), and the bound on the energy product is for a coercivity as large as that field.", "The anisotropy is for 0 K, and includes the dipolar energy. We haven't tested the orbital moments against measurements.", "An element's sites are numbered as they come in the structure.", "The remaining notes are on the crystal's structure and ground state.", "Without a U, r²SCAN+rVV10 can turn an insulating sulfide or selenide with moments into a metal, as r²SCAN did GaV₄S₈ in our tests, though most such metals had no gap in HSE06 either.", "r²SCAN+rVV10 can give a metal moments that are too large, or that the real one lacks, and can choose the wrong order."], "values": {"anisotropy_constant_MJ_per_m3": 0.27, "anisotropy_energy_meV_per_magnetic_atom": 0.11, "easy_axis": "[2 0 −1]", "hard_axis": "[0.23 0 1]", "direction_is_clear_of_the_k_point_error": true, "anisotropy_field_T": 1.6, "magnetic_hardness_parameter": 1.36, "bound_on_the_energy_product_kJ_per_m3": 37, "spin_magnetisation_T": 0.43, "orbital_moments_μB": {"spins along [2 0 −1]": {"Mn": 0.028, "V": -0.033, "Se1": 0.012, "Se2": 0.011, "Se3": 0.009}, "spins along b": {"Mn": 0.028, "V": -0.027, "Se1": 0.013, "Se2": 0.015, "Se3": 0.014}}}, "structure": {"cell": {"a": 15.68, "b": 3.463, "c": 7.365, "beta": 105.65}, "sites": [["Mn", "4i", 0.3333, 0, 0.6673], ["V", "2a", 0, 0, 0], ["Se", "4i", 0.167, 0, 0.094], ["Se", "4i", 0.1689, 0, 0.5731], ["Se", "4i", 0.4974, 0, 0.752]], "relaxed_in": "r²SCAN+rVV10", "starting_structure": "a calculated one from the Alexandria database"}, "ground_state": {"method": "r²SCAN+rVV10", "program": "dft", "energy_above_hull_meV_per_atom": 17, "magnetic_order": "ferromagnetic"}, "notes_on_the_results": {"notes": ["Spin–orbit coupling is added to the collinear state by second variation. In r²SCAN the spin moments within atomic spheres are Mn 3.23, V 1.50, Se1 −0.15, Se2 −0.18, Se3 −0.17 μB. The magnetic atoms are taken to be those of Mn and V.", "The easiest direction is [2 0 −1]. Spins along b cost 0.110 meV per magnetic atom more, and along [0.23 0 1], the hardest, 0.192. The barrier between the first two is K = 0.274 MJ/m³, to within about 0.096 from the k-points and how they are summed.", "In meV per magnetic atom, the energy along b less that along [2 0 −1] is made of +0.068 from spin–orbit coupling in second variation with smearing, +0.077 from removing the smearing and −0.035 from the dipolar fields between the atoms (without a sample's shape). Half the change in each element's spin–orbit energy is Mn −0.020, V +0.021, Se −0.008. That splits what two elements cause together equally between them, and would add up to the first part if second order were exact. Here the shares add up to −0.007, which is far from it, so they are at best a rough guide to which element causes the anisotropy.", "Orbital moments are means over a site's atoms, projected on orthogonalised (Löwdin) atomic orbitals, in second variation, and positive where parallel to the atom's spin.", "The dipolar part is summed over the spin density of the run without spin–orbit coupling. It leaves out each atom's field on itself, taking an atom to be all the points that lie nearest to it.", "In its projected form, r²SCAN sees the spin density only along the direction that is being tested, so a tilt of the spins away from that direction has no exchange field. Symmetry lets the spins cant when they lie along some of these directions. The projected form leaves out the energy of that canting, which can exceed the whole anisotropy, and reverse its sign.", "By the DFT code's own check, second variation's spin–orbit part may be off even in sign, through terms of higher order in the coupling or too coarse a k-mesh.", "The finest k-mesh has 6,075 points. The directions' energies are summed on it by tetrahedra, which have no smearing but converge more slowly with the k-mesh. The density, the spin and orbital moments and the elements' shares have a Gaussian smearing of 0.1 eV. The PAW data and the cutoff, of 528 eV, are the defaults of the DFT code."]}, "run_times": {"this_property": ["r²SCAN single point (9 atoms, 225 k-points, spin-polarised): 41 s on 8 vCPUs (Intel Xeon).", "NumPy and SciPy, dipolar sum over the spin density: 8 s on 8 vCPUs (Intel Xeon).", "r²SCAN single point with force-theorem magnetic anisotropy, continued from the converged state, 2 runs (9 atoms, 225 k-points, spin-polarised): 4.8 min (1,800-point k-mesh for the non-self-consistent bands) and 9.6 min (6,075-point k-mesh for the non-self-consistent bands) on 8 vCPUs (Intel Xeon).", "Together these used 2.0 vCPU-hours."]}}